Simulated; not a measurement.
{"formula": "K2Cd3Te4", "space_group": "Pnma", "property": "refractive index and optical absorption", "method": {"name": "r²SCAN+rVV10 by independent particles, moved to HSE06's gap, without excitons, local fields, phonons or spin–orbit coupling", "program": "dft", "known_error": "In our tests on 54 crystals with direct gaps over 1.2 eV, it missed the refractive index measured below the gap by 3% on average, while Abbe numbers were about a quarter too high, and absorption near the edge was often only half the measured."}, "notes": ["If p, d or f levels of Te form a band edge, spin–orbit coupling mixes them, which can shrink the spread between polarisations.", "The onsets share the error of HSE06's gap. In our tests on 150 semiconductors to which it gave 1 to 4 eV, HSE06 missed the measured gap by 0.3 eV on average, and was up to about 1 eV too narrow in ionic ones.", "The remaining notes are on the crystal's structure and ground state.", "The gap in r²SCAN+rVV10 is typically 20 to 30% too narrow, by our tests.", "With spin–orbit coupling a gap in r²SCAN+rVV10 is usually too narrow, so it needn't be nearer the real one than the gap without."], "caution": "Some of these results are doubtful; see the notes after them.", "values": {"refractive_index_at_long_wavelengths": 2.47, "electronic_permittivity": 6.12, "refractive_index_at_589_nm": 2.73, "refractive_index_at_589_nm_by_polarisation": {"along a": 2.7, "along b": 2.67, "along c": 2.82}, "birefringence_at_long_wavelengths": 0.117, "birefringence_at_589_nm": 0.154, "abbe_number": null, "onset_of_direct_absorption_at_1_per_μm_eV": 2.43, "onset_above_band_gap_eV": 0.07, "onset_of_direct_absorption_at_10_per_μm_eV": 3.2, "direct_absorption_at_589_nm_per_μm": 0, "efficiency_of_an_ideal_solar_cell_0.5_μm_thick_by_direct_absorption_percent": 13.5}, "structure": {"cell": {"a": 15.122, "b": 11.254, "c": 7.33}, "sites": [["K", "4a", 0, 0, 0], ["K", "4c", 0.0335, 0.25, 0.4758], ["Cd", "4c", 0.2985, 0.25, 0.7272], ["Cd", "8d", 0.2436, 0.0969, 0.1567], ["Te", "4c", 0.1346, 0.25, 0.9178], ["Te", "4c", 0.3571, 0.25, 0.3666], ["Te", "8d", 0.1315, 0.5306, 0.3872]], "relaxed_in": "r²SCAN+rVV10", "starting_structure": "a calculated one from the Materials Project"}, "ground_state": {"method": "r²SCAN+rVV10", "program": "dft", "energy_above_hull_meV_per_atom": 0, "magnetic_order": "none"}, "notes_on_the_results": {"notes": ["Every transition is moved up by 0.34 eV, which makes the least direct gap 2.36 eV, as in HSE06. That is also its band gap.", "The transition across r²SCAN+rVV10's least direct gap, at Γ, is allowed: its Kane energy 2|p|²/m is 2.98 eV, as a mean over polarisations (8.9 along a, 0.00 along b and 0.00 along c). Another strong transition lies only 0.08 eV higher, and isn't counted.", "Some polarisation reaches 1 per μm at 2.39 eV, and at 2.49 eV all of them do, a spread of 0.10 eV. By axis, it is first reached at 2.39 eV along a, 2.43 eV along b and 2.49 eV along c.", "Up to 9 eV, the mean ε₂, smoothed by 0.1 eV, has peaks of 10 at 4.2 eV and 10 at 5.5 eV.", "The mean index rises by 0.2820 from 656 to 486 nm, for an Abbe number of 6.1, which doesn't count, since the crystal absorbs at or near those wavelengths.", "Sunlight (AM1.5G) offers 8.0 mA/cm² above the band gap of 2.36 eV, of which a film 500 nm thick on a mirror, with no reflection at its front, absorbs 7.1. With only the radiative loss of a perfect absorber with that gap, a film's efficiency would be 13.5%.", "Spin–orbit coupling, which is left out, narrows the least direct gap by 0.25 eV, and may move the onsets by as much.", "The remaining notes are on the crystal's structure and ground state.", "The ground state's band edges weren't searched for again with spin–orbit coupling, so its gap with that may be too wide."]}, "run_times": {"this_property": ["HSE06 single point with band energies (36 atoms, 4 k-points, bands at 6 k-points): 89 s on 32 vCPUs (AMD EPYC).", "r²SCAN+rVV10 single point with independent-particle optics (36 atoms, 16 k-points, 8-point k-mesh for the optics, 496 bands, k·p interpolation between the k-points): 2.6 min on 16 vCPUs (Intel Xeon).", "r²SCAN+rVV10 single point with independent-particle optics (36 atoms, 16 k-points, 1 k-point for the optics, 72 empty bands): 98 s on 16 vCPUs (Intel Xeon).", "Together these used 1.9 vCPU-hours."]}}